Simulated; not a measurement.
{"formula": "HgCr2Se4", "space_group": "Fd-3m", "property": "relaxed structure and ground state", "method": {"name": "LDA", "program": "dft", "in_general": "The crystal is relaxed with density functional theory in a plane-wave PAW code, using LDA, the local density approximation, with spin. DFT starts from a learned potential's guess (PET-MAD or PET-OMat) where that lies near the starting structure, and from the starting structure too where the guess goes far. A few collinear magnetic orders are tried wherever a moment survives, and the relaxation keeps the starting symmetry unless such an order lowers it. All this is at 0 K, for perfectly ordered crystals, without zero-point energy, spin–orbit coupling, a Hubbard U or long-range dispersion forces.", "caveats": ["The ground state's runs didn't search the filling of the open d or f shell, so a state of lower energy, perhaps with a gap, may have been missed.", "Its PAW files were made for PBE, and in tests two programs' LDA formation energies typically differed by 0.01 eV per atom, and by 0.02 in oxides."]}, "structure": {"origin_choice": 2, "cell": {"a": 10.571}, "sites": [["Hg", "8a", 0.125, 0.125, 0.125], ["Cr", "16d", 0.5, 0.5, 0.5], ["Se", "32e", 0.2661, 0.2661, 0.2661]], "relaxed_in": "LDA", "starting_structure": "a calculated one from the Materials Project", "before_relaxation": {"space_group": "Fd-3m", "origin_choice": 2, "cell": {"a": 10.838}, "sites": [["Hg", "8a", 0.125, 0.125, 0.125], ["Cr", "16d", 0.5, 0.5, 0.5], ["Se", "32e", 0.2655, 0.2655, 0.2655]]}}, "values": {"volume_Å3_per_atom": 21.09, "density_g_per_cm3": 6.98, "formation_energy_eV_per_atom": -0.331, "band_gap_eV": 0.0, "magnetic_order": "ferromagnetic", "net_spin_moment_μB_per_formula_unit": 5.96, "largest_atomic_spin_moment_μB": 2.7}, "notes_on_the_results": {"notes": ["Relaxed HgCr₂Se₄: space group Fd-3m, 14 atoms in the primitive cell, 21.09 Å³ per atom, 6.98 g/cm³", "Neighbours: Hg has 4 Se at 2.58 Å [HgSe₄ tetrahedron]. Cr has 6 Se at 2.48 Å [CrSe₆ octahedron, angles 82 to 98°]. Se has 3 Cr at 2.48 Å and 1 Hg at 2.58 Å. The shortest Cr–Cr distance is 3.74 Å.", "Formation energy: −0.331 eV per atom, from solid Hg (space group R-3m), bcc Cr (space group Im-3m) and trigonal Se (space group P3_121).", "Magnetism: ferromagnetic, with a net moment of 5.96 μB per formula unit (μ₀M = 0.471 T). The moments within atomic spheres, whose radii are about 0.4 of each atom's shortest bond and so grow with it, are Cr 2.70, Se −0.05 μB.", "This is the lowest state found from six collinear starts. On the structure relaxed from parallel spins, rougher runs with fewer k-points give the states these energies in meV per Cr, by the share of Cr–Cr pairs that are opposed: parallel, 0; 1/4 at 3.74 Å and half at 6.47 Å, +6.9; 1/3 at 3.74 Å and 2/3 at 6.47 Å, +7.3; 2/3 at 3.74 Å and 1/3 at 6.47 Å, +43. With each relaxed and with the full k-points, the best other state lies 6.2 meV per Cr higher. The list leaves out further states, from +59 up.", "Band gap (LDA): none, as the valence and conduction bands overlap, by at least 0.14 eV. The density of states at the Fermi level, averaged over about 0.1 eV, is 0.12 per eV per atom. Its spin polarisation is 64%, in favour of the majority spin. It only just counts as a half-metal: the majority spin has a gap of 0.33 eV, with the Fermi level 0.06 eV above the gap's lower edge. But the average reaches an edge of that gap, so the polarisation isn't a half-metal's 100% in the other spin, and the crystal may only be near one."]}, "run_times": {"this_calculation": ["LDA single point, 9 runs: from 4 s (14 atoms, 5×5×5 k-mesh, light settings) to 5.1 min (28 atoms, 64 k-points, spin-polarised, light settings) on 4 vCPUs, summing to 9.3 min.", "LDA single point, 2 runs (28 atoms, spin-polarised): 8 s (64 k-points, light settings) and 30 s (256 k-points) on 16 vCPUs (AMD EPYC).", "LDA relaxation, 2 runs (spin-polarised, 5 steps): 9 s (14 atoms, 5×5×5 k-mesh) and 13 s (28 atoms, 32 k-points) on 16 vCPUs (AMD EPYC).", "LDA single point with band energies, 4 runs (14 atoms, 8×8×8 k-mesh, spin-polarised): from 9 s (bands at 14 k-points) to 33 s (bands at 47 k-points) on 16 vCPUs, summing to 80 s.", "LDA single point with band energies, 2 runs (14 atoms, 8×8×8 k-mesh, spin-polarised): 2.8 min (bands at 7 k-points) and 2.9 min (bands at 6 k-points) on 4 vCPUs (Intel Xeon).", "Together these used 97 vCPU-minutes."]}}